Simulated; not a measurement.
{"formula": "Sr2CaBN3", "space_group": "P4/mmm", "property": "Seebeck coefficient against doping and temperature", "of": {"carriers": "holes"}, "method": {"name": "Boltzmann equation at a constant relaxation time, on r²SCAN's bands with spin–orbit coupling", "program": "The DFT code and BoltzTraP2 26.3.1", "known_error": "In our only tests with gaps over 1 eV in r²SCAN, on three oxides and TiCoSb, whose gaps reach 2.2 eV, it fell short of all 14 measured coefficients, typically by a third. Our checks add no k-points between the lines that a note describes, so a value can occasionally be off by several times what they show, above all where many bands cross near an edge, as in a supercell."}, "notes": ["Each mass is that of one parabolic band with as many holes and the same conductivity or Seebeck coefficient.", "While one sign of carrier conducts, the coefficient depends on how the relaxation time changes with energy, and not on its length. The second set of values has scattering in proportion to the density of states, which in doped crystals missed measurements by more, nearly always falling short, and sometimes had the wrong sign.", "The highest power factor is sought among the dopings of 10¹⁷ to 10²¹ per cm³ that give the coefficient the carriers' own sign, and leave the Fermi level within 0.5 eV of the gap.", "Doping only moves the Fermi level in the static crystal's bands, which is crude at 10²¹ per cm³. Phonon drag and polarons are left out, and whether the crystal can be so doped or so heated isn't calculated.", "The remaining notes are on the crystal's structure and ground state.", "The gap in r²SCAN is typically 20 to 30% too narrow, by our tests."], "caution": "Some of these results are doubtful; see the notes after them.", "values": {"net_doping_per_cm3": [1e+18, 1e+19, 1e+20, 1e+21], "seebeck_coefficient_microvolt_per_K": {"300 K": [601, 403, 209, 44], "600 K": [666, 468, 270, 84], "900 K": [696, 505, 307, 118]}, "seebeck_coefficient_with_scattering_by_density_of_states_microvolt_per_K": {"300 K": [570, 373, 189, 35], "600 K": [647, 449, 253, 66], "900 K": [598, 482, 285, 90]}, "seebeck_coefficient_by_axis_microvolt_per_K": {"a": {"300 K": [602, 404, 209, 44], "600 K": [666, 468, 270, 84], "900 K": [699, 504, 306, 116]}, "c": {"300 K": [521, 323, 134, 34], "600 K": [686, 491, 317, 396], "900 K": [55, 803, 633, 454]}}, "conductivity_over_relaxation_time_1e18_per_ohm_m_s": {"300 K": [0.03, 0.3, 3.0, 28], "600 K": [0.029, 0.29, 2.9, 26], "900 K": [0.028, 0.28, 2.7, 25]}, "conductivity_over_relaxation_time_by_axis_1e18_per_ohm_m_s": {"a": {"300 K": [0.046, 0.46, 4.5, 42], "600 K": [0.044, 0.44, 4.4, 40], "900 K": [0.042, 0.41, 4.1, 37]}, "c": {"300 K": [0.00018, 0.0017, 0.013, 0.041], "600 K": [0.00011, 0.0011, 0.0098, 0.11], "900 K": [0.00044, 0.0024, 0.025, 0.48]}}, "undoped_seebeck_coefficient_microvolt_per_K": {"600 K": -447, "900 K": -299}, "undoped_seebeck_coefficient_with_scattering_by_density_of_states_microvolt_per_K": {"600 K": -1001, "900 K": -671}, "undoped_seebeck_coefficient_by_axis_microvolt_per_K": {"a": {"600 K": -32, "900 K": 0}, "c": {"600 K": -1117, "900 K": -782}}, "undoped_conductivity_over_relaxation_time_1e18_per_ohm_m_s": {"600 K": 4.7e-05, "900 K": 0.0042}, "undoped_conductivity_over_relaxation_time_by_axis_1e18_per_ohm_m_s": {"a": {"600 K": 4.4e-05, "900 K": 0.0039}, "c": {"600 K": 5.4e-05, "900 K": 0.0048}}, "undoped_carriers_of_each_sign_per_cm3": {"600 K": 440000000000000.0, "900 K": 4.2e+16}, "fermi_level_below_the_valence_band_top_eV": {"300 K": [-0.12, -0.05, 0.01, 0.17], "600 K": [-0.28, -0.16, -0.04, 0.16], "900 K": [-0.47, -0.29, -0.1, 0.15]}, "conductivity_mass_in_electron_masses": {"300 K": [0.93, 0.93, 0.93, 1.0], "600 K": [0.96, 0.96, 0.97, 1.1], "900 K": [1.0, 1.0, 1.0, 1.1]}, "seebeck_mass_in_electron_masses": {"300 K": [2.3, 2.3, 2.2, 1.5], "600 K": [1.9, 1.9, 1.9, 1.5], "900 K": [1.7, 1.7, 1.7, 1.5]}, "highest_power_factor_over_relaxation_time_1e10_W_per_m_K2_s": {"300 K": 14, "600 K": 27, "900 K": 39}, "doping_at_that_power_factor_per_cm3": {"300 K": 2e+20, "600 K": 3e+20, "900 K": 5e+20}, "seebeck_coefficient_at_that_power_factor_microvolt_per_K": {"300 K": 162, "600 K": 170, "900 K": 171}, "gap_of_these_bands_eV": 1.22}, "structure": {"cell": {"a": 3.716, "c": 8.379}, "sites": [["Sr", "2g", 0, 0, 0.2849], ["Ca", "1c", 0.5, 0.5, 0], ["B", "1d", 0.5, 0.5, 0.5], ["N", "1a", 0, 0, 0], ["N", "2h", 0.5, 0.5, 0.3392]], "relaxed_in": "r²SCAN", "starting_structure": "a calculated one, made by putting other elements into a structure from the Materials Project or the Crystallography Open Database and relaxing it with the learned potential PET-OMat"}, "ground_state": {"method": "r²SCAN", "program": "dft", "energy_above_hull_meV_per_atom": 18, "magnetic_order": "none"}, "notes_on_the_results": {"notes": ["The bands have a gap of 1.22 eV, against a gap of 1.24 eV without spin–orbit coupling.", "Within 0.3 eV of their top, the valence bands have maxima at Z (one valley) and at Z (one valley, 0.02 eV lower). Valleys with a barrier of under 15 meV between them count as one. Where two bands cross, the interpolation can make the crossing look like a valley.", "The sums count the calculated bands' states within 1.2 eV of the band edges, with BoltzTraP2's limit on the Fermi function's argument (fd._FD_XMAX) set to 60. For the second set, our script finds the mean squared velocity at each energy in bins of 0.005 meV, on up to eight randomly shifted k-meshes.", "BoltzTraP2 interpolated the bands from 253 k-points that symmetry leaves distinct, and misses further points near the edges by about 1 meV. The crystal's lattice planes lie up to 8.4 Å apart, so each k-point near a band edge was put on a line of 12 across the zone, at right angles to those planes. As a check, the sums were repeated with lines of half as many, and with a Fourier series that is smoother from one line to the next, each time with other random shifts. That changes the given tables of Seebeck coefficients and conductivities by 4% or less, with a coefficient's size taken as at least 86 μV/K and at most 500.", "At 900 K and light doping, the undoped crystal's own electrons and holes shrink the second set's values. Those values then hang on the gap.", "The undoped values hang on the gap, and the coefficient above all on the assumption that electrons and holes have the same relaxation time. At 600 and 900 K they hold only for a perfect crystal, since a real one's defects can outnumber so few carriers. At 300 K so few carriers cross the gap that they aren't given.", "The values without an axis are for grains of all orientations side by side. It can conduct under 5% as well along c as it does at best, so the coefficient there is of little use, and a few carriers of the other sign can set it."]}, "run_times": {"this_property": ["r²SCAN+SOC single point with band energies, 3 runs (7 atoms, 72 k-points): from 7 s (bands at 40 k-points) to 19 s (bands at 60 k-points) on 16 vCPUs, summing to 33 s.", "r²SCAN+SOC single point with band energies (7 atoms, 72 k-points, bands at 135 k-points): 85 s on 4 vCPUs (Intel Xeon).", "BoltzTraP2, band interpolation and Boltzmann transport, 3 runs (7 atoms, 6 bands): from 8 s (175 irreducible k-points) to 9 s (253 irreducible k-points) on 4 vCPUs (AMD EPYC), summing to 25 s.", "BoltzTraP2, band interpolation and search for valleys (7 atoms, 6 bands, 124 irreducible k-points): 2 s on 4 vCPUs (Intel Xeon).", "Together these used 16 vCPU-minutes."]}}